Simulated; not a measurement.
{"material": "amorphous SiO₂/largely crystalline HfO₂ with an oxide layer of Ca, at 3.6×10¹⁴ cations/cm²", "family": "thinner and thicker dipole layers between amorphous silica and largely crystalline hafnia", "design": {"dopant": "Ca", "codopant": null, "share": 50, "cations": 4}, "added_cations_1e14_per_cm2": {"Ca": 3.63}, "method": "Learned potentials made this structure. NEP89 quenched the two films, and PET-MAD relaxed them, and then, with every mass set to 25 u, melted the middle of the stack at 5000 K, held it at 3200 K for 4.5 ps, cooled it to 1400 K in 9 ps and then to 100 K, and relaxed it. r²SCAN at 500 eV (PAW, Γ point, dipole correction) then relaxed it for up to 12 steps, towards 0.12 eV/Å. Atoms tagged 0 stayed where the potentials put them, and those tagged 2 moved as one body. The undoped stacks' and crystalline oxides' values were calculated beforehand in the DFT code, with the same PAW files. A threshold shift is the vacuum step of a blank, which is the same stack with a layer of HfO₂, less this stack's. The blank's layer has as many cations as this one. What HSE06 adds to the blank is taken from a blank with eight. No cell was tested for whether bonds still join the silica to the hafnia.", "check_against_measurements": "At this dose the method failed its check. With La, Al and Y, mean shifts from the blank were 0.165 V off, where predicting no shift gives 0.166, though the three came out in the measured order. From the stack with no layer, which wasn't the check's zero, they were 0.05 V off. The measured values were interpolated or scaled from other doses, and the other elements and quantities are unchecked at this one. No measured shift was compared for Ca.", "limits": "There is no silicon channel, gate metal or fixed charge, and the layer was put at the interface by hand. The potentials have no explicit long-range electrostatics. PET-MAD's energies favour large dipoles more than r²SCAN's do, so it probably exaggerates differences between layers. The slab's free faces can set its gap. The melt's height is fixed by an assumed volume for each oxide, which the added thickness mostly repeats.", "note": "This is one small glass. Its step scatters from glass to glass by 0.6 to 1.2 V, depending on the layer, so only the mean of many is a prediction. A state's shares are as the DFT code divides it among the atoms, and another division would give other shares.", "zero_of_the_shifts": "The blank only adds HfO₂ to HfO₂, which should shift nothing, yet its vacuum step lies 0.21 ± 0.05 V from that of the stack with no layer, for an unknown cause. So the zero of these shifts is unsure by about that much, and those from the blank were mostly more negative than the measured ones.", "threshold_shift_of_all_cells_V": {"mean": -0.455, "standard_error": 0.08, "cells": 128, "mean_from_the_stack_with_no_layer": -0.241}, "r2SCAN": {"vacuum_step_hafnia_less_silica_eV": -1.099, "slab_gap_eV": 3.554, "highest_filled_state_shares": {"Si": 0.04, "O": 0.94, "Hf": 0.0, "Ca": 0.02}, "lowest_empty_state_shares": {"Si": 0.0, "O": 0.41, "Hf": 0.58, "Ca": 0.0}, "threshold_shift_V": -1.07, "largest_force_left_eV_per_angstrom": 0.081, "dopants": {"Ca": {"effective_coordination_number": 4.97, "oxygen_bond_angstrom": 2.343, "share_of_its_oxygens_on_Si": 0.58, "share_of_its_oxygens_on_Hf": 0.68}}, "Si_O_Si_bridges": 42, "oxygens_on_one_Si": 12, "O_O_bonds": 0}, "structure_from_the_learned_potentials": {"cell_angstrom": [10.5, 10.5, 28.0], "elements": "Si Si O O Si O Si O Si Si O O O O O O Si O O Si O O Si O O O O O Si O O O O Si O O Si Si O O Si O Si Si O O Si Si O O O O O O Si O O O O O O O Si O O Si O Si Si O O Si O O O O O O Hf O Hf O O O Hf O O O O O O O Hf O O Hf O O O Hf O Hf Hf Hf Hf O Hf O Hf Hf O Hf O O O O O Hf O O Hf Hf O O Hf Hf O O O O O O O O O Hf Hf O O O Hf O Hf Hf Ca O Ca Ca O O O Ca", "tags": "01010000111000011101111001001111111001100001110001010110001110011110111022211112211121111122122211112122122121122121211221212111121112221121111211111111", "positions_angstrom": [[4.026, 0.804, 6.216], [9.79, 3.218, 15.322], [7.85, 9.579, 5.369], [7.98, 5.978, 10.015], [6.425, 9.243, 6.127], [7.815, 1.216, 8.583], [9.622, 6.257, 6.045], [5.628, 2.714, 8.863], [4.792, 8.117, 10.851], [2.84, 2.45, 10.905], [8.69, 4.547, 12.082], [0.784, 2.546, 5.524], [5.471, 4.987, 5.576], [0.204, 5.222, 5.344], [9.85, 6.064, 7.663], [5.952, 7.629, 9.805], [6.934, 2.107, 9.618], [3.31, 7.755, 10.311], [6.724, 6.075, 7.637], [6.59, 6.256, 9.239], [10.184, 4.537, 9.763], [3.629, 3.785, 10.403], [8.746, 4.585, 10.511], [9.876, 7.841, 5.698], [8.093, 5.905, 5.535], [6.491, 1.283, 10.991], [2.8, 4.302, 5.464], [1.184, 4.244, 7.537], [9.155, 8.35, 14.345], [0.424, 8.042, 10.553], [1.552, 2.886, 11.79], [2.364, 1.867, 9.486], [9.323, 1.9, 16.17], [4.667, 3.995, 9.174], [5.565, 5.155, 9.822], [3.598, 0.368, 7.749], [8.024, 10.09, 8.493], [1.207, 3.483, 13.266], [5.138, 7.533, 12.379], [4.524, 2.376, 6.059], [1.084, 0.961, 5.828], [5.212, 10.276, 5.743], [9.383, 9.387, 5.939], [0.013, 9.621, 10.356], [10.416, 2.63, 13.913], [5.563, 10.3, 13.114], [1.238, 4.073, 5.925], [2.177, 0.593, 8.538], [4.113, 4.438, 7.716], [7.912, 3.304, 9.972], [6.049, 7.687, 5.728], [0.54, 4.966, 13.346], [2.629, 0.649, 5.347], [8.846, 9.649, 9.868], [1.066, 6.489, 13.401], [6.734, 9.429, 7.729], [9.28, 9.691, 7.544], [1.032, 0.646, 7.415], [1.282, 1.088, 16.4], [7.478, 1.491, 14.422], [1.619, 6.164, 9.257], [10.432, 10.447, 5.246], [4.257, 4.004, 6.159], [2.195, 6.603, 14.555], [9.167, 9.939, 14.602], [1.798, 7.189, 10.504], [3.905, 1.49, 11.688], [0.467, 5.274, 8.557], [5.196, 0.484, 11.689], [10.366, 7.565, 13.591], [1.394, 10.002, 9.472], [6.55, 6.152, 6.042], [5.521, 9.86, 21.942], [7.986, 8.441, 20.599], [2.971, 9.984, 22.055], [6.475, 4.508, 16.831], [3.595, 5.077, 16.317], [0.214, 1.194, 20.043], [6.747, 3.139, 15.192], [10.494, 10.012, 22.098], [9.822, 1.437, 21.745], [9.028, 7.662, 15.851], [0.114, 8.168, 19.922], [6.262, 6.72, 15.08], [9.59, 4.775, 21.612], [4.071, 6.901, 18.037], [10.481, 10.489, 11.668], [6.589, 10.181, 18.354], [4.294, 3.129, 18.206], [0.385, 4.077, 16.144], [3.082, 6.642, 21.983], [8.011, 4.589, 20.428], [5.064, 1.293, 17.988], [0.586, 3.1, 21.892], [8.455, 6.467, 22.073], [6.742, 10.046, 20.372], [8.485, 4.247, 15.185], [3.894, 8.53, 16.049], [5.448, 5.107, 19.939], [2.653, 6.891, 16.545], [5.55, 1.385, 20.136], [5.341, 8.527, 17.726], [4.226, 8.324, 21.493], [1.916, 3.096, 20.366], [5.918, 8.55, 14.118], [2.738, 8.351, 20.079], [1.627, 10.047, 20.449], [1.238, 8.472, 16.368], [4.278, 1.137, 21.746], [10.492, 1.313, 17.898], [9.307, 10.057, 17.523], [9.648, 8.116, 21.65], [0.395, 6.527, 21.954], [6.477, 9.319, 15.922], [2.816, 4.889, 20.138], [9.334, 2.983, 18.438], [5.803, 1.828, 22.754], [4.89, 4.997, 17.941], [5.829, 4.093, 13.803], [8.673, 3.047, 22.454], [6.952, 6.416, 20.556], [10.399, 4.529, 18.095], [8.061, 0.957, 21.024], [0.328, 4.885, 20.053], [4.345, 5.024, 21.647], [7.64, 6.166, 16.494], [1.324, 6.515, 18.114], [5.492, 8.325, 19.862], [4.001, 9.997, 18.278], [3.502, 3.101, 21.816], [1.267, 10.009, 18.422], [7.777, 8.09, 13.468], [1.412, 3.018, 18.393], [5.574, 6.853, 21.93], [2.756, 1.233, 20.224], [1.709, 6.551, 20.385], [7.898, 0.294, 16.11], [6.686, 6.876, 18.081], [6.034, 4.38, 22.434], [3.903, 1.108, 16.348], [2.585, 10.125, 16.787], [6.579, 1.772, 16.79], [10.312, 8.179, 17.69], [6.863, 2.894, 21.514], [7.122, 5.786, 12.834], [2.547, 3.439, 14.116], [3.92, 5.16, 13.932], [8.999, 0.999, 12.791], [9.26, 6.233, 17.846], [1.905, 6.578, 12.012], [4.855, 9.73, 10.728], [2.586, 2.972, 16.335]]}, "structure_after_r2SCAN": {"cell_angstrom": [10.5, 10.5, 28.0], "elements": "Si Si O O Si O Si O Si Si O O O O O O Si O O Si O O Si O O O O O Si O O O O Si O O Si Si O O Si O Si Si O O Si Si O O O O O O Si O O O O O O O Si O O Si O Si Si O O Si O O O O O O Hf O Hf O O O Hf O O O O O O O Hf O O Hf O O O Hf O Hf Hf Hf Hf O Hf O Hf Hf O Hf O O O O O Hf O O Hf Hf O O Hf Hf O O O O O O O O O Hf Hf O O O Hf O Hf Hf Ca O Ca Ca O O O Ca", "tags": "01010000111000011101111001001111111001100001110001010110001110011110111022211112211121111122122211112122122121122121211221212111121112221121111211111111", "positions_angstrom": [[4.026, 0.804, 6.216], [9.931, 3.657, 15.095], [7.85, 9.579, 5.369], [7.992, 6.033, 10.072], [6.425, 9.243, 6.127], [7.815, 1.216, 8.583], [9.622, 6.257, 6.045], [5.628, 2.714, 8.863], [4.83, 8.28, 10.73], [2.825, 2.547, 10.802], [8.615, 4.376, 12.015], [0.784, 2.546, 5.524], [5.471, 4.987, 5.576], [0.204, 5.222, 5.344], [9.85, 6.064, 7.663], [6.01, 7.695, 9.76], [6.97, 2.173, 9.562], [3.38, 7.931, 10.068], [6.724, 6.075, 7.637], [6.617, 6.299, 9.233], [10.224, 4.598, 9.81], [3.626, 3.878, 10.344], [8.743, 4.591, 10.462], [9.876, 7.841, 5.698], [8.093, 5.905, 5.535], [6.551, 1.463, 10.986], [2.8, 4.302, 5.464], [1.184, 4.244, 7.537], [9.245, 8.761, 14.048], [0.439, 8.066, 10.444], [1.504, 3.019, 11.613], [2.36, 1.928, 9.4], [9.491, 2.342, 15.947], [4.706, 4.029, 9.153], [5.6, 5.192, 9.808], [3.598, 0.368, 7.749], [8.024, 10.09, 8.493], [1.258, 3.864, 12.984], [5.111, 7.735, 12.281], [4.524, 2.376, 6.059], [1.084, 0.961, 5.828], [5.212, 10.276, 5.743], [9.383, 9.387, 5.939], [-0.01, 9.646, 10.335], [10.557, 3.006, 13.731], [5.55, 10.563, 13.052], [1.238, 4.073, 5.925], [2.177, 0.593, 8.538], [4.113, 4.438, 7.716], [7.964, 3.4, 9.71], [6.049, 7.687, 5.728], [0.511, 5.325, 12.967], [2.629, 0.649, 5.347], [8.827, 9.636, 9.859], [1.12, 6.816, 13.173], [6.734, 9.429, 7.729], [9.28, 9.691, 7.544], [1.032, 0.646, 7.415], [1.499, 1.578, 16.029], [7.652, 1.938, 14.171], [1.652, 6.201, 9.182], [10.432, 10.447, 5.246], [4.257, 4.004, 6.159], [2.186, 6.881, 14.373], [9.282, 10.348, 14.322], [1.885, 7.323, 10.332], [3.886, 1.591, 11.584], [0.467, 5.274, 8.557], [5.227, 0.658, 11.599], [10.449, 7.925, 13.298], [1.407, 10.035, 9.493], [6.55, 6.152, 6.042], [5.812, 10.383, 21.601], [8.278, 8.964, 20.258], [3.263, 10.507, 21.714], [6.708, 4.919, 16.625], [3.837, 5.546, 15.991], [0.51, 1.708, 19.714], [6.891, 3.578, 14.925], [10.786, 10.534, 21.757], [10.114, 1.96, 21.404], [9.243, 8.088, 15.58], [0.399, 8.691, 19.573], [6.477, 7.068, 14.942], [9.881, 5.298, 21.271], [4.332, 7.396, 17.699], [10.452, 10.552, 11.617], [6.852, 10.684, 18.022], [4.488, 3.602, 17.917], [0.556, 4.533, 15.845], [3.374, 7.164, 21.642], [8.302, 5.112, 20.087], [5.265, 1.767, 17.675], [0.878, 3.623, 21.551], [8.747, 6.99, 21.732], [7.034, 10.568, 20.031], [8.643, 4.698, 14.937], [4.213, 8.906, 15.539], [5.738, 5.598, 19.614], [2.902, 7.342, 16.223], [5.842, 1.908, 19.795], [5.637, 8.977, 17.424], [4.517, 8.846, 21.152], [2.207, 3.619, 20.025], [5.908, 8.848, 14.038], [3.03, 8.873, 19.738], [1.919, 10.57, 20.108], [1.518, 8.958, 16.057], [4.569, 1.66, 21.405], [10.756, 1.777, 17.582], [9.581, 10.494, 17.235], [9.939, 8.639, 21.309], [0.687, 7.05, 21.613], [6.729, 9.705, 15.684], [3.108, 5.411, 19.798], [9.594, 3.458, 18.171], [6.095, 2.35, 22.413], [5.1, 5.451, 17.643], [5.929, 4.552, 13.586], [8.965, 3.57, 22.113], [7.243, 6.938, 20.215], [10.656, 4.991, 17.807], [8.353, 1.48, 20.683], [0.637, 5.4, 19.734], [4.637, 5.547, 21.306], [7.89, 6.558, 16.275], [1.594, 7.003, 17.787], [5.761, 8.866, 19.531], [4.257, 10.431, 17.839], [3.793, 3.624, 21.476], [1.6, 10.59, 18.076], [7.849, 8.433, 13.262], [1.674, 3.515, 18.052], [5.866, 7.376, 21.589], [3.047, 1.755, 19.884], [2.001, 7.074, 20.044], [8.097, 0.721, 15.852], [6.982, 7.343, 17.864], [6.325, 4.903, 22.093], [4.126, 1.633, 15.999], [2.812, 10.631, 16.382], [6.77, 2.226, 16.507], [10.546, 8.615, 17.344], [7.154, 3.417, 21.173], [7.387, 6.115, 12.679], [2.654, 3.958, 13.727], [4.034, 5.67, 13.459], [9.149, 1.479, 12.545], [9.532, 6.706, 17.591], [2.125, 6.851, 11.881], [4.967, 9.892, 10.619], [2.804, 3.478, 15.96]]}, "run_times": ["melt and quench of 2 cells with the learned potential PET-MAD, 64 runs (152 atoms): 1,801 to 5,402 s each on 4 vCPUs (AMD EPYC, Intel Xeon).", "r²SCAN relaxation, 128 runs (152 atoms): 85 to 883 s each on 16 vCPUs (AMD EPYC, Intel Xeon).", "HSE06 single point, 4 runs (152 atoms): 352 to 643 s each on 16 vCPUs (AMD EPYC, Intel Xeon)."]}